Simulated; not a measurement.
{"material": "amorphous Si₈₁H₁₉ at 2.269 g/cm³", "family": "covalent amorphous films", "design": {"base": "Si", "second": "H", "second_percent": 19, "third": null, "third_percent": 0, "fourth": null, "fourth_percent": 0, "packing": 101}, "nominal_atomic_percent": {"H": 19.0, "Si": 81.0}, "method": "Learned potentials (NEPs) cooled 6 melts of about 116 atoms (starting temperature 1900 to 2300 K) at 4.1 to 78 K/ps, at the design's density. Of several coolings of each, the amorphous one of lowest energy was annealed by the learned potential PET-MAD. The amorphous ones were 6 from NEP89. r²SCAN+rVV10 then relaxed each glass's atoms at 0 K. Springs hindered gas molecules from forming while it was hot, and where there is Si they also hinder any O from bonding to C or H. The density is an input. So fast a quench leaves far more dangling bonds than a real film has, and the composition may really crystallise or unmix. VASP then calculated the cells in r²SCAN+rVV10 at one k-point, without spin. A cell counts as relaxed if no force is over 0.15 eV/Å. A learned potential proposes how the ions follow a strain or a field, and directions in which it slides are pinned. That can leave one cell's modulus a fifth too high. The moduli are Voigt's averages, an upper bound. Neighbours are counted within 0.4 Å of the sum of their covalent radii but not across four-membered rings, and their means are over the atoms other than hydrogen. The mean bond length averages each kind of bond's median, and leaves out bonds to hydrogen. The formation energy is from the elements' crystals and molecules, whose runs had their own cutoff and k-meshes, with no correction. The electrons' responses are plain r²SCAN's. The spectrum is of independent electrons on a finer mesh, with the empty bands raised by HSE06's shift. The index is at 633 nm, from ε∞ in a finite field, with that spectrum's dispersion. A defect's absorption can pull a cell's index below √ε∞.", "check_against_measurements": {"summary": "Against measurements on deposited films, at their measured densities, this method's mean error, and its root-mean-square error in a change, were: Young's modulus 15% high and 31% (9 cases, and 4 with no value); index 31% high and 76% (10 cases, and 7 with no value); dielectric constant κ 4% low and 23% (13 cases, and 1 with no value). Over amorphous materials of all sorts, they were 1% high and 2% for 50 bond lengths, and 1% high and 13% for 53 coordination numbers. The index did no better than predicting no change. No formation energy or thermal conductivity was compared.", "properties": {"Young's modulus": {"bar": "missed, with an error in a change of 31%, against a bar of 22% and 143% for predicting no change", "least_change_taken_as_resolved": "37%"}, "dielectric constant κ": {"bar": "missed, with an error in a change of 23%, against a bar of 15% and 40% for predicting no change", "least_change_taken_as_resolved": "27%"}, "mean bond length": {"bar": "missed, with an error in a change of 2.7% among films, against a bar of 2% and 22% for predicting no change", "least_change_taken_as_resolved": "4%"}, "mean coordination number": {"bar": "missed, with an error in a change of 13% (15% among films), against a bar of 10% and 69% for predicting no change", "least_change_taken_as_resolved": "17%"}}, "failed": {"refractive index": "an error in a change of 76%, against a bar of 3.5% and 18% for predicting no change"}}, "density_g_per_cm3": {"mean": 2.269, "standard_error": 0.0, "cells": 6}, "youngs_modulus_gpa": {"mean": 102.097, "standard_error": 2.771, "cells": 6}, "refractive_index": {"mean": 3.955, "standard_error": 0.035, "cells": 3}, "static_dielectric_constant": {"mean": 14.828, "standard_error": 0.688, "cells": 3}, "mean_coordination": {"mean": 3.998, "standard_error": 0.006, "cells": 6}, "mean_bond_length_angstrom": {"mean": 2.331, "standard_error": 0.002, "cells": 6}, "formation_energy_ev_per_atom": {"mean": 0.235, "standard_error": 0.004, "cells": 6}, "pressure_gpa": {"mean": 3.477, "standard_error": 0.316, "cells": 6}, "reuss_lower_bound_on_youngs_modulus_gpa": 100.486, "neighbours": {"H": {"Si": {"number": 1.023, "median_distance_angstrom": 1.492}}, "Si": {"H": {"number": 0.24, "median_distance_angstrom": 1.492}, "Si": {"number": 3.758, "median_distance_angstrom": 2.331}}}, "notes_on_the_results": {"remarks": ["Cell 4 gave no response to a field. Its ε∞ was very uneven or far too large, as a level in the gap can make it, and is left out.", "HSE06's highest filled and lowest empty levels at Γ, which may be a defect's, lie 0.90, 0.95, 0.74, 0.49 eV apart in the cells. It puts the six levels on each side of the gap 0.37 eV further apart, on average, than r²SCAN does.", "The cells' own indices are 3.979, 4.002, 3.885.", "These cells' mean spectrum absorbs at the index's wavelength (α is about 100,000 cm⁻¹), so that figure is the real part."]}, "run_times": ["melt and quenches on learned NEPs in LAMMPS, and an anneal on PET-MAD-S 1.6, 6 runs (115 to 116 atoms): 4,741 to 6,212 s each on 4 vCPUs (AMD EPYC).", "r²SCAN+rVV10 relaxation in VASP, 6 runs (115 to 116 atoms): 275 to 508 s each on 16 vCPUs (AMD EPYC).", "r²SCAN response to a field in VASP, 4 runs (115 to 116 atoms): 710 to 1,316 s each on 16 vCPUs (AMD EPYC).", "r²SCAN+rVV10 force constants in VASP, 4 runs (115 to 116 atoms): 337 to 911 s each on 16 vCPUs (AMD EPYC).", "r²SCAN+rVV10 elastic constants in VASP, 6 runs (115 to 116 atoms): 422 to 846 s each on 16 vCPUs (AMD EPYC, Intel Xeon).", "HSE06 levels in VASP, 4 runs (115 to 116 atoms): 61 to 118 s each on 16 vCPUs (AMD EPYC).", "r²SCAN optical spectrum in VASP, 4 runs (115 to 116 atoms): 270 to 364 s each on 16 vCPUs (AMD EPYC)."]}